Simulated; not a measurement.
{"reaction": "Si2Cl6 + HF → SiFCl3 + SiHCl3", "what": "Exchange of SiCl3 in hexachlorodisilane (HCDS) with HF, in the gas", "ligands": {"SiCl3": "trichlorosilyl"}, "about": "Each species is calculated as one uncharged molecule in vacuum, in its lowest form found, whatever its form in a real solid, liquid or vapour. Molecules are chosen to fill series, and some have never been made.", "series": ["Exchange of X in SiCl3X with HF, in the gas", "Exchange of SiCl3 in Si(SiCl3)Cl3 with a co-reactant, in the gas"], "method": {"program": "The DFT code, in Gaussian basis sets, with all electrons and scalar relativity (X2C).", "structures": "Shapes, conformers and spins were searched with the learned potential OrbMol-v2. The lowest few of each spin were then relaxed in PBE0-D3(BJ), which also gave the harmonic vibrations. That used x2c-TZVPPall on C and H, and the energies' basis on other atoms.", "energies": "Single points on those structures, each with a search for lower electronic states, in x2c-TZVPPall (quadruple zeta from K on) with added diffuse functions, and with no counterpoise correction. Open shells are unrestricted, and so is a singlet where that lowers it. Each species has the spin that is lowest in ωB97M-V, which is the main method. ωB97M(2) is a double hybrid.", "CCSD(T)": "On restricted Hartree–Fock orbitals, in x2c-TZVPPall, plus MP2's change on going to x2c-QZVPPall with added diffuse functions. Hf to Hg instead have cc-pwCVTZ-PP and cc-pwCVQZ-PP, with core potentials. The valence is correlated, with any shells just under it, and the rest is frozen. It isn't extrapolated to a complete basis.", "thermal_terms": "An ideal gas at 1 bar, of rigid rotors with PBE0-D3(BJ)'s unscaled harmonic vibrations. The entropy of modes under about 100 cm⁻¹ is damped by Grimme's formula. Only one conformer counts, so entropies and free energies of floppy molecules are rough. All the methods share these terms, and the spin–orbit shift.", "charges_and_bond_orders": "Intrinsic charges and spin populations come from the DFT code's own form of intrinsic atomic orbitals, and bond orders are Wiberg–Mayer indices in similar orbitals.", "spin_orbit_coupling": "Only degenerate radicals' first-order lowering is counted, from their PBE0 orbitals, or for a free atom from the DFT code's built-in PBE atom."}, "check_against_measurements": "This reaction counts as unchecked, as the check had too few cases like it. On 30 measured exchange enthalpies (nearly all the mean, per ligand, of replacing all of a centre's halides, methyls or hydrides with HF or water), ωB97M-V is off by a mean of 5 kJ/mol (11%), and passes the marks that were set beforehand.", "check_of_the_search": "Of 139 random reactions that were searched again, with 2.5 times the effort and other random starts, 0 of 263 species and 2 of 32 saddles came out over 4 kJ/mol lower. The largest fall in a barrier was 41 kJ/mol (13%). The reaction enthalpies moved by a mean of 0.1 kJ/mol (0.04%). That leaves out 1 whose repeat hadn't ended.", "products_less_reactants": {"enthalpy_at_298_K_kJ_per_mol": {"ωB97M-V": -144.7, "PBE0-D3(BJ)": -120.0, "r²SCAN-D4": -141.0, "ωB97M(2)": -143.9, "CCSD(T)": -143.5}, "agreement": "The 5 values agree on its sign. They span 25 kJ/mol, or 17% of ωB97M-V's.", "its_parts_kJ_per_mol": {"ωB97M-V electronic energy": -140.4, "spin–orbit shift": 0.0, "PBE0-D3(BJ) zero-point energy": 2.7, "heating to 298 K": -7.1}, "PBE0-D3(BJ)_entropy_at_298_K_J_per_mol_K": 26, "ωB97M-V_Gibbs_energy_at_1_bar_kJ_per_mol": {"298 K": -153, "500 K": -161, "700 K": -169}, "D3(BJ)_dispersion's_part_of_PBE0's_value_kJ_per_mol": 15.9}, "barrier": {"path": "One step, in the reactant's spin, in which one molecule of the co-reactant binds to the centre, and passes a hydrogen to the leaving ligand's donor atom. No other mechanism was searched, and one may be faster. Any complex of the two reactants isn't calculated here. Where a Lewis acid meets a base such as NH3 or H2O, the barrier from their complex can be higher by 100 kJ/mol or more.", "search": "It's the lowest found in 16 tries with the learned potential OrbMol-v2, refined in PBE0-D3(BJ). It was followed downhill to both sides in PBE0-D3(BJ) too.", "check_against_measurements": "This kind of step is unchecked, as the check had no such case. A check on 9 measured activation energies (of β-hydride elimination from alkyls of B, Al and Ga, and of the decay of SiH4, Si2H6 and GeH4) missed its marks, as only 5 gave a saddle in PBE0. With ωB97M-V added for such saddles, 9 of the same cases give one, and ωB97M-V is off by a mean of 10 kJ/mol (6.3%), and most on Si2H6, whose saddle lies under its products. Its changes between like molecules are 83% off, and too few are clear for a verdict.", "from_the_separate_reactants_to_the_saddle_without_tunnelling": {"enthalpy_at_298_K_kJ_per_mol": {"ωB97M-V": 170.5, "PBE0-D3(BJ)": 167.2, "r²SCAN-D4": 152.1, "ωB97M(2)": 179.9, "CCSD(T)": 186.9}, "agreement": "The 5 values agree on its sign. They span 35 kJ/mol, or 20% of ωB97M-V's.", "its_parts_kJ_per_mol": {"ωB97M-V electronic energy": 180.2, "spin–orbit shift": 0.0, "PBE0-D3(BJ) zero-point energy": -4.5, "heating to 298 K": -5.2}, "PBE0-D3(BJ)_entropy_at_298_K_J_per_mol_K": -136, "ωB97M-V_Gibbs_energy_at_1_bar_kJ_per_mol": {"298 K": 211, "500 K": 239, "700 K": 266}, "D3(BJ)_dispersion's_part_of_PBE0's_value_kJ_per_mol": -6.4}, "saddle_in_PBE0-D3(BJ)": {"imaginary_wavenumber_cm⁻¹": 1103, "breaking": [{"bond": "F–H", "length_Å": 1.162, "order": 0.3}, {"bond": "Si–Si", "length_Å": 2.717, "order": 0.35}], "forming": [{"bond": "Si–H", "length_Å": 1.806, "order": 0.34}, {"bond": "Si–F", "length_Å": 1.881, "order": 0.32}], "moving_hydrogen's_intrinsic_charge_e": 0.24, "centre's_intrinsic_charge_e": 1.11, "atoms_Å": "Si 0.000 0.000 0.000; Cl -0.651 -2.511 -3.305; Si -0.463 -2.357 -1.269; Cl 1.113 -3.503 -0.718; Cl -2.200 -2.999 -0.450; Cl -1.544 1.242 0.433; Cl -0.063 -1.278 1.636; Cl 1.893 0.711 0.150; F -0.067 0.530 -1.803; H -0.231 -0.613 -1.678"}}, "rates": {"method": "Transition-state theory for this one path, with no tunnelling or recrossing, for a free precursor molecule in 100 Pa of the co-reactant. It's capped where the step or its reverse would outrun the collisions of hard spheres 5 Å across. Where the two bind by over about 90 kJ/mol, most of the precursor can be held as their complex, and reacts more slowly than this. It's the forward rate alone, in the high-pressure limit, so a small molecule at a reactor's pressure can be far slower, and a surface far faster. The rates aren't checked against measurements, and an error of 10 kJ/mol changes one 8-fold at 300 °C. The methods share their entropies, whose error can be tenfold too, and isn't in the spread.", "200 °C": {"log10_of_the_rate_per_s": {"ωB97M-V": -16.0, "PBE0-D3(BJ)": -15.6, "r²SCAN-D4": -13.9, "ωB97M(2)": -17.0, "CCSD(T)": -17.8}, "spread_across_methods_in_powers_of_ten": 3.8, "in_ωB97M-V": {"set_by": "the saddle", "ΔH_kJ_per_mol": 170, "log10_of_the_prefactor_of_exp(−ΔH/RT)_per_s": 2.8}}, "300 °C": {"log10_of_the_rate_per_s": {"ωB97M-V": -12.6, "PBE0-D3(BJ)": -12.3, "r²SCAN-D4": -10.9, "ωB97M(2)": -13.5, "CCSD(T)": -14.1}, "spread_across_methods_in_powers_of_ten": 3.2, "in_ωB97M-V": {"set_by": "the saddle", "ΔH_kJ_per_mol": 170, "log10_of_the_prefactor_of_exp(−ΔH/RT)_per_s": 2.9}}, "400 °C": {"log10_of_the_rate_per_s": {"ωB97M-V": -10.2, "PBE0-D3(BJ)": -10.0, "r²SCAN-D4": -8.8, "ωB97M(2)": -11.0, "CCSD(T)": -11.5}, "spread_across_methods_in_powers_of_ten": 2.7, "in_ωB97M-V": {"set_by": "the saddle", "ΔH_kJ_per_mol": 171, "log10_of_the_prefactor_of_exp(−ΔH/RT)_per_s": 3.0}}}, "species": [{"species": "Si2Cl6", "name": "hexachlorodisilane (HCDS)", "formula": "Cl6Si2", "spin": "singlet", "starts_relaxed": {"by the learned potential": 16, "by DFT, until clearly higher": 3}, "in_PBE0-D3(BJ)": {"bonds_to_the_centre": [{"ligand": "SiCl3", "count": 1, "distances_Å": {"Si–Si": 2.329}, "bond_order": 0.79, "relaxed_force_constant_N_per_m": 182, "ligand's_intrinsic_charge_e": 0.0}, {"ligand": "Cl", "count": 3, "distances_Å": {"Si–Cl": 2.032}, "bond_order": 0.9, "relaxed_force_constant_N_per_m": 293, "ligand's_intrinsic_charge_e": -0.28}], "angles_degrees": {"Cl–Si–Cl": [110], "Cl–Si–Si": [109]}, "centre's_charge_e": {"intrinsic": 0.85, "Bader": 2.22}, "dipole_moment_D": 0.01, "highest_filled_level_eV": -8.73, "orbital_gap_eV": 7.58, "zero_point_energy_kJ_per_mol": 32.0, "entropy_at_298_K_J_per_mol_K": 446, "strongest_harmonic_infrared_bands_[cm⁻¹,km/mol]": [[171, 6], [239, 42], [462, 140], [611, 524]], "atoms_Å": "Si 0.000 0.000 0.000; Cl -0.511 -1.339 -3.262; Si -0.413 -1.884 -1.306; Cl 1.088 -3.229 -1.048; Cl -2.180 -2.715 -0.741; Cl -1.508 1.338 -0.259; Cl 0.100 -0.547 1.955; Cl 1.762 0.840 -0.565"}}, {"species": "HF", "name": "hydrogen fluoride", "formula": "HF", "smiles": "F", "spin": "singlet"}, {"species": "SiFCl3", "name": "trichlorofluorosilane", "formula": "Cl3FSi", "spin": "singlet", "starts_relaxed": {"by the learned potential": 16, "by DFT, until clearly higher": 3}, "in_PBE0-D3(BJ)": {"bonds_to_the_centre": [{"ligand": "F", "count": 1, "distances_Å": {"Si–F": 1.575}, "bond_order": 0.66, "relaxed_force_constant_N_per_m": 575, "ligand's_intrinsic_charge_e": -0.54}, {"ligand": "Cl", "count": 3, "distances_Å": {"Si–Cl": 2.014}, "bond_order": 0.93, "relaxed_force_constant_N_per_m": 320, "ligand's_intrinsic_charge_e": -0.28}], "angles_degrees": {"Cl–Si–Cl": [111], "Cl–Si–F": [108]}, "centre's_charge_e": {"intrinsic": 1.4, "Bader": 3.07}, "dipole_moment_D": 0.56, "highest_filled_level_eV": -9.64, "orbital_gap_eV": 8.96, "zero_point_energy_kJ_per_mol": 22.6, "entropy_at_298_K_J_per_mol_K": 332, "strongest_harmonic_infrared_bands_[cm⁻¹,km/mol]": [[231, 4], [274, 29], [462, 5], [638, 441], [936, 136]], "atoms_Å": "Si 0.000 0.000 0.000; F 1.144 -0.869 -0.645; Cl 0.651 1.901 0.144; Cl -0.413 -0.747 1.825; Cl -1.621 -0.102 -1.192"}}, {"species": "SiHCl3", "name": "trichlorosilane", "formula": "HCl3Si", "smiles": "Cl[SiH](Cl)Cl", "spin": "singlet"}], "run_times": ["search over shapes, conformers and spins, with the learned potential OrbMol-v2, 4 runs (2 to 8 atoms): 10 to 44 s each on 4 vCPUs (AMD EPYC).", "PBE0-D3(BJ) relaxations and vibrations, in the DFT code (8 atoms): 213 s on 8 vCPUs (AMD EPYC).", "single points in four functionals, with PBE0's charges and bond orders, in the DFT code, 2 runs (8 to 10 atoms): 32 to 47 s each on 8 vCPUs (AMD EPYC).", "PBE0-D3(BJ) relaxations and vibrations, in the DFT code, 3 runs (2 to 5 atoms): 4 to 70 s each on 4 vCPUs (AMD EPYC).", "single points in four functionals, with PBE0's charges and bond orders, in the DFT code, 3 runs (2 to 5 atoms): 9 to 25 s each on 4 vCPUs (AMD EPYC).", "CCSD(T) in a triple-zeta basis, and MP2 in a quadruple-zeta one, in the DFT code, 2 runs (8 to 10 atoms): 58 to 189 s each on 16 vCPUs (AMD EPYC).", "CCSD(T) in a triple-zeta basis, and MP2 in a quadruple-zeta one, in the DFT code (2 atoms): 3 s on 4 vCPUs (AMD EPYC).", "CCSD(T) in a triple-zeta basis, and MP2 in a quadruple-zeta one, in the DFT code, 2 runs (5 atoms): 7 to 12 s each on 8 vCPUs (AMD EPYC).", "search for the saddle point, with the learned potential OrbMol-v2 (10 atoms): 79 s on 4 vCPUs (Intel Xeon).", "PBE0-D3(BJ) saddle search and vibrations, in the DFT code (10 atoms): 298 s on 8 vCPUs (AMD EPYC)."]}